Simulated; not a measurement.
{"formula": "AuSbOSe", "space_group": "P2_1", "property": "band gap", "method": {"name": "HSE06, without phonons or spin–orbit coupling, but for the values that name the coupling", "program": "dft", "known_error": "In our tests on 150 semiconductors to which it gave 1 to 4 eV, HSE06 missed the measured gap by 0.3 eV on average, and was up to about 1 eV too narrow in ionic ones."}, "notes": ["HSE06's band edges were sought on its k-mesh, at points where the ground state's bands lie at or near their edges, and where its own levels pointed to a narrower gap. So a place that symmetry doesn't fix is usually taken from those bands, and is only rough.", "The change that spin–orbit coupling makes to the gap is from HSE06 made self-consistent with it.", "In our tests on 16 gaps under 4 eV, HSE06 with the coupling was 0.2 eV narrower than measured on average, and it can be 1 eV narrower in an ionic crystal.", "Coordinates of k are in the reciprocal axes of the conventional cell."], "caution": "The crystal's structure or ground state is in some doubt; see the notes after the results.", "structure": {"cell": {"a": 6.446, "b": 5.356, "c": 12.142, "beta": 101.49}, "sites": [["Au", "2a", 0.1496, 0, 0.4933], ["Au", "2a", 0.3845, 0.795, 0.3032], ["Sb", "2a", 0.1013, 1.1035, 0.8211], ["Sb", "2a", 0.4625, 1.0793, 0.0779], ["O", "2a", 0.3275, 0.8419, 0.9528], ["O", "2a", 0.3009, 0.3205, 0.932], ["Se", "2a", -0.0539, 0.5328, 0.7095], ["Se", "2a", 0.3511, 0.9709, 0.6841]], "relaxed_in": "r²SCAN", "starting_structure": "a calculated one from the Open Quantum Materials Database"}, "values": {"band_gap_eV": 2.33, "gap_type": "indirect", "valence_top_at": "zone-boundary point k = (0.5, 0, −0.5)", "conduction_bottom_at": "zone-boundary point k = (0.5, 0, 0)", "least_direct_gap_eV": 2.43, "least_direct_gap_at": "near k = (0.4, 0, 0.27)", "band_gap_with_spin_orbit_eV": 2.28, "least_direct_gap_with_spin_orbit_eV": 2.34}, "ground_state": {"method": "r²SCAN", "program": "dft", "energy_above_hull_meV_per_atom": 104, "band_gap_eV": 1.8, "band_gap_with_spin_orbit_eV": 1.75, "magnetic_order": "none"}, "notes_on_the_results": {"notes": ["At their nearest, the two edges' k-points lie 0.26 Å⁻¹ apart.", "The remaining notes are on the crystal's structure and ground state.", "The crystal's relaxation moved far from the starting structure."]}, "run_times": {"this_property": ["HSE06 single point with band energies, 2 runs (16 atoms): 24 s (12 k-points, bands at 3 k-points) and 46 s (24 k-points, bands at 6 k-points) on 16 vCPUs.", "HSE06+SOC single point with band energies (16 atoms, 12 k-points, bands at 3 k-points): 2.5 min on 32 vCPUs (AMD EPYC).", "Together these used 99 vCPU-minutes."]}}